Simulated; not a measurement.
{"formula": "Li23Sr6", "space_group": "Fm-3m", "property": "surface energy and work function", "of": {"face": "(1 1 1)", "terminations": ["3 Li, with Li at 0.77 Å beneath it as cut", "3 Sr, with 3 Li at 0.25 Å beneath it as cut"]}, "method": {"name": "r²SCAN on a slab", "program": "dft", "known_error": "In our r²SCAN tests, work functions were 0.2 eV too low on average and up to 0.7 (37 faces of 16 crystals), and five elements' mean surface energies within 21% of measurement; compounds' are untested."}, "notes": ["The surface stress is rough: in our test on one face of a metal, it went from 0.8 to 1.9 N/m with the mesh and the thickness.", "The cut breaks 18.6 Li–Sr (3.64 to 3.79 Å) and 16.6 Li–Li (3.06 to 3.27 Å) bonds per nm², for the two new faces together.", "The slab's two sides differ, so its energy and stress are their means, and any pair of numbers is in the order of the terminations.", "The slab is bare and stoichiometric. A learned potential (PET-OMat) chose its cut and starting positions, from which r²SCAN relaxed it, with its middle held. A reconstruction may have been missed, and no other thickness was tried."], "values": {"mean_surface_energy_J_per_m2": 0.45, "work_function_eV": [2.9, 2.66], "mean_tensile_surface_stress_averaged_over_directions_N_per_m": 0.2, "outer_atoms_move_out_from_slab_middle_A": [{"Li": -0.12}, {"Sr": -0.05}]}, "structure": {"cell": {"a": 14.932}, "sites": [["Li", "4a", 0, 0, 0], ["Li", "24d", 0, 0.25, 0.25], ["Li", "32f", 0.1213, 0.1213, 0.1213], ["Li", "32f", 0.3226, 0.3226, 0.3226], ["Sr", "24e", 0.2941, 0, 0]], "relaxed_in": "r²SCAN", "starting_structure": "a measured one from the Crystallography Open Database", "slab": {"atoms": 58, "thickness_A": 17.2, "surface_cell": {"a": 10.56, "b": 10.56, "gamma": 120.0}}}, "ground_state": {"method": "r²SCAN", "program": "dft", "energy_above_hull_meV_per_atom": 0, "magnetic_order": "none"}, "notes_on_the_results": {"notes": ["Another cut of this face gives 0.47 J/m², as the mean of its two sides."]}, "run_times": {"this_property": ["The learned potential PET-OMat, first guess at the structure, which DFT may not use (29 atoms): 8 s on 4 vCPUs (Intel Xeon).", "The learned potential PET-OMat, screening and relaxations of candidate slabs, 4 runs: from 53 s (at most 112 atoms, 1 face) to 3.8 min (at most 200 atoms, 4 faces) on 16 vCPUs (AMD EPYC), summing to 8.2 min.", "r²SCAN relaxation in a fixed cell, 7 runs (58 atoms, cell with vacuum): from 27 s to 64 s (both of those: 16 k-points, 4 steps) on 16 vCPUs, summing to 5.2 min.", "r²SCAN single point, 10 runs: from 25 s (58 atoms, 36 k-points, cell with vacuum) to 84 s (29 atoms, 312 k-points) on 16 vCPUs, summing to 8.1 min.", "Together these used 5.7 vCPU-hours.", "These runs were for 7 cuts of its faces together."]}}